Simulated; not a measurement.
{"material": "amorphous SiO₂/largely crystalline HfO₂ with an oxide layer of 75% Al and 25% Li", "family": "dipole layers between amorphous silica and largely crystalline hafnia", "design": {"dopant": "Al", "codopant": "Li", "share": 25}, "added_cations_1e14_per_cm2": {"Al": 5.44, "Li": 1.81}, "method": "Learned potentials made this structure. NEP89 quenched the two films, and PET-MAD relaxed them, and then, with every mass set to 25 u, melted the middle of the stack at 5000 K, held it at 3200 K for 4.5 ps, cooled it to 1400 K in 9 ps and then to 100 K, and relaxed it. r²SCAN at 500 eV (PAW, Γ point, dipole correction) then relaxed it for up to 12 steps, towards 0.12 eV/Å. Atoms tagged 0 stayed where the potentials put them, and those tagged 2 moved as one body. The undoped stacks' and crystalline oxides' values were calculated beforehand in the DFT code, with the same PAW files. A threshold shift is the vacuum step of a blank, which is the same stack with a layer of HfO₂, less this stack's.", "check_against_measurements": "This method missed its check: for six elements, differences between mean shifts were 0.32 V off, where 0.25 was allowed and predicting no change gives 0.44. That supports a large change's direction, and not its size. The other quantities are unchecked. Measured with Al alone, in other stacks: +40 mV for each 10¹⁴/cm² (Suarez-Segovia et al., IEEE Electron Device Letters), and +0.12 V for 0.56 nm of its oxide (Zheng et al., IEEE Transactions on Electron Devices, 2022). No measured shift was compared for Li.", "limits": "There is no silicon channel, gate metal or fixed charge, and the layer was put at the interface by hand. The potentials have no explicit long-range electrostatics. PET-MAD's energies favour large dipoles more than r²SCAN's do, so it probably exaggerates differences between layers. The slab's free faces can set its gap. The melt's height is fixed by an assumed volume for each oxide, which the added thickness mostly repeats.", "note": "This is one small glass. Its step scatters from glass to glass by 0.6 to 1.2 V, depending on the layer, so only the mean of many is a prediction. A state's shares are as the DFT code divides it among the atoms, and another division would give other shares.", "zero_of_the_shifts": "The blank only adds HfO₂ to HfO₂, which should shift nothing, yet its vacuum step lies 0.26 ± 0.05 V from that of the stack with no layer, for an unknown cause. So the zero of these shifts is unsure by about that much, and those from the blank were mostly more negative than the measured ones.", "threshold_shift_of_all_cells_V": {"mean": -0.305, "standard_error": 0.081, "cells": 128, "mean_from_the_stack_with_no_layer": -0.041}, "r2SCAN": {"vacuum_step_hafnia_less_silica_eV": -0.799, "slab_gap_eV": 4.448, "highest_filled_state_shares": {"O": 0.95, "Si": 0.0, "Hf": 0.05, "Al": 0.0, "Li": 0.0}, "lowest_empty_state_shares": {"O": 0.47, "Si": 0.02, "Hf": 0.49, "Al": 0.02, "Li": 0.01}, "threshold_shift_V": -1.145, "largest_force_left_eV_per_angstrom": 0.113, "dopants": {"Al": {"effective_coordination_number": 4.2, "oxygen_bond_angstrom": 1.789, "share_of_its_oxygens_on_Si": 0.5, "share_of_its_oxygens_on_Hf": 0.59}, "Li": {"effective_coordination_number": 3.03, "oxygen_bond_angstrom": 2.101, "share_of_its_oxygens_on_Si": 1.0, "share_of_its_oxygens_on_Hf": 0.17}}, "Si_O_Si_bridges": 39, "oxygens_on_one_Si": 18, "O_O_bonds": 0}, "structure_from_the_learned_potentials": {"cell_angstrom": [10.5, 10.5, 28.0], "elements": "O O O O O Si Si O Si Si Si Si O O O O O O Si O O O Si O Si Si O Si Si O O O O O O Si O O O O Si O O O O Si Si Si O O O Si Si Si O O O O O O O Si O O O Si O O Si Si O O Hf Hf O Hf Hf O Hf O O O O O Hf O O O O Hf O O Hf Hf Hf Hf Hf O Hf O O Hf Hf O O O O O O O O Hf O O Hf O Hf O O O O O Hf O O Hf O O O O O Hf O O O O Hf O Hf O O O Hf O O Al O O O Li O O O Al Li O O Al Al O Al Al", "tags": "111000101010110100111100010011000101110011101011010100111101110001110000212121122211121111122121111122212111222222222221211111122122211121121222111111111111111111", "positions_angstrom": [[7.385, 0.672, 9.877], [1.354, 7.841, 9.756], [5.44, 8.712, 12.375], [3.056, 2.138, 5.284], [9.836, 2.84, 7.576], [6.588, 8.017, 8.533], [8.729, 3.621, 12.359], [6.633, 6.939, 7.329], [2.829, 8.238, 9.306], [5.746, 5.693, 6.841], [2.723, 2.766, 13.168], [9.728, 3.36, 6.022], [9.319, 9.504, 10.444], [2.546, 0.474, 15.956], [7.892, 8.933, 8.378], [10.284, 0.646, 12.145], [4.562, 0.267, 6.451], [6.863, 2.815, 7.516], [5.178, 7.63, 11.214], [3.801, 1.63, 13.676], [3.613, 3.972, 12.602], [6.329, 7.507, 10.059], [1.737, 2.535, 6.117], [1.404, 1.349, 7.193], [3.181, 6.99, 6.696], [1.064, 6.212, 9.906], [0.522, 5.616, 8.525], [4.098, 9.515, 7.317], [6.833, 3.504, 15.628], [3.215, 8.515, 14.284], [2.936, 9.624, 8.469], [5.341, 8.984, 8.206], [10.031, 4.957, 6.147], [10.088, 3.306, 11.482], [1.696, 6.51, 6.295], [9.625, 9.639, 12.038], [3.844, 8.376, 10.562], [10.174, 6.133, 13.697], [3.284, 7.019, 8.331], [5.412, 4.876, 8.202], [3.027, 1.52, 17.038], [0.523, 1.62, 9.712], [8.049, 5.055, 12.688], [1.871, 3.975, 6.886], [1.908, 2.076, 11.93], [6.883, 3.196, 5.922], [0.432, 6.875, 12.544], [0.422, 1.916, 11.31], [3.531, 8.483, 6.195], [8.538, 7.38, 15.194], [0.426, 2.668, 5.161], [5.398, 1.362, 13.659], [5.512, 3.273, 8.316], [0.095, 1.511, 8.149], [10.492, 6.235, 11.113], [7.596, 2.82, 11.508], [2.378, 5.406, 10.339], [0.234, 8.512, 12.515], [6.562, 4.777, 5.792], [5.719, 1.163, 12.007], [9.093, 2.979, 13.795], [8.526, 10.166, 9.206], [9.449, 0.382, 8.051], [4.343, 6.039, 6.116], [8.344, 2.953, 5.314], [6.626, 1.81, 10.773], [5.608, 2.656, 9.812], [4.81, 6.193, 11.823], [0.892, 5.282, 6.987], [4.426, 1.811, 6.074], [4.299, 2.592, 7.498], [5.72, 2.302, 5.226], [7.474, 1.8, 22.409], [0.548, 3.228, 18.696], [2.222, 0.657, 22.828], [0.375, 8.642, 18.703], [3.974, 1.807, 22.408], [5.82, 9.424, 19.192], [7.694, 9.074, 14.855], [2.218, 5.91, 22.836], [0.471, 3.06, 20.83], [9.222, 8.35, 22.777], [4.267, 7.856, 17.167], [3.81, 5.399, 17.634], [4.017, 3.556, 18.578], [5.726, 0.656, 22.831], [5.791, 4.124, 19.306], [2.307, 9.181, 19.162], [2.135, 1.909, 18.352], [8.879, 0.694, 17.372], [7.18, 9.682, 17.023], [0.469, 5.585, 21.021], [3.969, 7.06, 22.406], [10.375, 3.349, 15.258], [9.222, 9.718, 21.299], [0.735, 10.176, 15.694], [7.501, 8.232, 18.661], [7.069, 1.391, 18.34], [7.581, 3.326, 18.589], [6.629, 6.649, 17.944], [9.219, 5.908, 22.839], [0.471, 1.803, 22.409], [5.723, 9.721, 21.303], [5.939, 7.835, 15.01], [5.721, 5.912, 22.835], [4.482, 1.168, 17.701], [6.873, 5.041, 14.974], [2.272, 4.303, 19.296], [7.474, 0.335, 21.011], [5.721, 3.098, 22.783], [9.222, 3.095, 22.791], [2.221, 9.724, 21.3], [2.218, 8.351, 22.772], [0.47, 8.311, 20.819], [7.472, 7.057, 22.408], [0.47, 0.338, 21.013], [9.221, 4.467, 21.316], [7.481, 3.058, 20.83], [5.718, 8.353, 22.778], [9.032, 9.665, 19.168], [3.972, 8.312, 20.82], [9.239, 4.422, 19.137], [10.498, 6.443, 16.591], [0.629, 8.292, 16.068], [8.116, 2.774, 16.38], [5.439, 6.304, 16.388], [1.439, 6.92, 18.231], [7.476, 8.307, 20.821], [3.97, 5.584, 21.023], [3.362, 3.088, 16.55], [3.975, 0.338, 21.015], [5.721, 4.472, 21.313], [2.223, 3.098, 22.783], [9.17, 10.281, 15.456], [0.287, 10.304, 17.609], [9.442, 2.029, 18.701], [0.47, 7.059, 22.405], [2.078, 6.518, 12.803], [3.31, 7.456, 18.745], [9.22, 0.652, 22.829], [9.344, 7.378, 18.056], [7.473, 5.584, 21.022], [2.218, 4.471, 21.312], [3.973, 3.06, 20.826], [0.017, 1.687, 16.205], [5.887, 0.164, 17.97], [3.982, 5.628, 15.018], [8.326, 9.454, 12.97], [9.328, 5.018, 15.765], [4.521, 10.143, 11.412], [0.923, 4.286, 16.977], [1.692, 3.278, 14.321], [5.972, 3.864, 16.961], [4.866, 8.857, 14.07], [5.993, 5.014, 13.038], [1.686, 6.053, 15.537], [5.712, 10.428, 14.375], [3.208, 5.449, 11.83], [2.715, 4.753, 16.194], [6.194, 2.548, 14.43], [2.776, 6.867, 14.468], [8.516, 5.79, 14.335]]}, "structure_after_r2SCAN": {"cell_angstrom": [10.5, 10.5, 28.0], "elements": "O O O O O Si Si O Si Si Si Si O O O O O O Si O O O Si O Si Si O Si Si O O O O O O Si O O O O Si O O O O Si Si Si O O O Si Si Si O O O O O O O Si O O O Si O O Si Si O O Hf Hf O Hf Hf O Hf O O O O O Hf O O O O Hf O O Hf Hf Hf Hf Hf O Hf O O Hf Hf O O O O O O O O Hf O O Hf O Hf O O O O O Hf O O Hf O O O O O Hf O O O O Hf O Hf O O O Hf O O Al O O O Li O O O Al Li O O Al Al O Al Al", "tags": "111000101010110100111100010011000101110011101011010100111101110001110000212121122211121111122121111122212111222222222221211111122122211121121222111111111111111111", "positions_angstrom": [[7.421, 0.678, 9.839], [1.361, 7.832, 9.73], [5.49, 8.765, 12.329], [3.056, 2.138, 5.284], [9.836, 2.84, 7.576], [6.588, 8.017, 8.533], [8.879, 3.58, 12.316], [6.633, 6.939, 7.329], [2.836, 8.24, 9.304], [5.746, 5.693, 6.841], [2.835, 2.678, 13.059], [9.728, 3.36, 6.022], [9.359, 9.501, 10.426], [2.814, 0.41, 15.843], [7.892, 8.933, 8.378], [10.348, 0.671, 12.099], [4.562, 0.267, 6.451], [6.863, 2.815, 7.516], [5.197, 7.653, 11.207], [3.946, 1.582, 13.577], [3.666, 3.937, 12.525], [6.335, 7.496, 10.048], [1.737, 2.535, 6.117], [1.404, 1.349, 7.193], [3.181, 6.99, 6.696], [1.099, 6.201, 9.898], [0.522, 5.616, 8.525], [4.098, 9.515, 7.317], [6.994, 3.491, 15.562], [3.362, 8.473, 14.274], [2.936, 9.624, 8.469], [5.341, 8.984, 8.206], [10.031, 4.957, 6.147], [10.276, 3.317, 11.477], [1.696, 6.51, 6.295], [9.76, 9.645, 11.996], [3.846, 8.367, 10.562], [10.274, 6.449, 13.732], [3.284, 7.019, 8.331], [5.412, 4.876, 8.202], [3.29, 1.46, 16.92], [0.569, 1.608, 9.682], [8.284, 5.035, 12.68], [1.871, 3.975, 6.886], [2.076, 1.953, 11.802], [6.883, 3.196, 5.922], [0.583, 6.974, 12.507], [0.545, 1.898, 11.274], [3.531, 8.483, 6.195], [8.643, 7.288, 15.361], [0.426, 2.668, 5.161], [5.551, 1.347, 13.627], [5.512, 3.273, 8.316], [0.095, 1.511, 8.149], [10.575, 6.237, 11.144], [7.76, 2.862, 11.373], [2.428, 5.399, 10.298], [0.487, 8.612, 12.368], [6.562, 4.777, 5.792], [5.89, 1.176, 11.993], [9.197, 2.829, 13.708], [8.545, 10.155, 9.2], [9.449, 0.382, 8.051], [4.343, 6.039, 6.116], [8.344, 2.953, 5.314], [6.725, 1.843, 10.736], [5.647, 2.662, 9.813], [4.862, 6.21, 11.83], [0.892, 5.282, 6.987], [4.426, 1.811, 6.074], [4.299, 2.592, 7.498], [5.72, 2.302, 5.226], [7.772, 1.666, 22.304], [0.841, 3.109, 18.602], [2.519, 0.523, 22.723], [0.69, 8.492, 18.566], [4.271, 1.673, 22.303], [6.092, 9.328, 19.104], [7.886, 8.989, 14.886], [2.516, 5.776, 22.731], [0.768, 2.926, 20.724], [9.519, 8.216, 22.672], [4.473, 7.788, 17.058], [4.043, 5.322, 17.54], [4.338, 3.457, 18.447], [6.023, 0.522, 22.726], [6.094, 4.003, 19.203], [2.598, 9.039, 19.064], [2.403, 1.797, 18.237], [9.166, 0.473, 17.434], [7.388, 9.549, 16.956], [0.766, 5.451, 20.916], [4.266, 6.926, 22.301], [10.481, 3.179, 15.187], [9.519, 9.584, 21.194], [1.001, 10.086, 15.719], [7.756, 8.069, 18.583], [7.336, 1.278, 18.228], [7.888, 3.213, 18.494], [6.78, 6.547, 17.901], [9.516, 5.774, 22.734], [0.768, 1.669, 22.304], [6.02, 9.587, 21.198], [6.112, 7.781, 14.889], [6.018, 5.778, 22.73], [4.765, 1.14, 17.576], [7.047, 5.031, 14.921], [2.563, 4.168, 19.181], [7.771, 0.201, 20.906], [6.018, 2.964, 22.678], [9.519, 2.961, 22.686], [2.518, 9.59, 21.194], [2.515, 8.217, 22.667], [0.768, 8.177, 20.714], [7.769, 6.923, 22.303], [0.768, 0.204, 20.908], [9.518, 4.333, 21.211], [7.778, 2.924, 20.725], [6.015, 8.219, 22.673], [9.303, 9.535, 19.038], [4.269, 8.178, 20.715], [9.528, 4.32, 19.019], [10.667, 6.321, 16.537], [0.839, 8.218, 16.246], [8.314, 2.842, 16.297], [5.632, 6.239, 16.297], [1.732, 6.752, 18.186], [7.773, 8.173, 20.716], [4.268, 5.45, 20.918], [3.559, 3.025, 16.415], [4.272, 0.204, 20.91], [6.018, 4.338, 21.208], [2.52, 2.964, 22.678], [9.436, 10.088, 15.507], [0.654, 10.26, 17.635], [9.688, 1.939, 18.622], [0.767, 6.925, 22.3], [2.193, 6.516, 12.766], [3.592, 7.315, 18.671], [9.517, 0.518, 22.724], [9.582, 7.194, 18.079], [7.77, 5.45, 20.917], [2.516, 4.337, 21.207], [4.27, 2.926, 20.721], [0.193, 1.537, 16.159], [6.133, 0.069, 17.889], [4.171, 5.575, 14.922], [8.533, 9.351, 12.992], [9.575, 4.936, 15.575], [4.49, 10.213, 11.462], [1.116, 4.168, 16.866], [1.739, 3.099, 14.171], [6.079, 3.81, 16.852], [5.011, 8.857, 14.055], [6.011, 5.066, 13.123], [1.871, 5.993, 15.478], [5.856, 10.426, 14.366], [3.277, 5.428, 11.779], [2.895, 4.702, 16.16], [6.341, 2.554, 14.358], [2.954, 6.815, 14.418], [8.688, 5.806, 14.295]]}, "run_times": ["melt and quench of 2 cells with the learned potential PET-MAD, 64 runs (162 atoms): 2,732 to 5,122 s each on 4 vCPUs (AMD EPYC, Intel Xeon).", "r²SCAN relaxation, 128 runs (162 atoms): 128 to 1,038 s each on 16 vCPUs (AMD EPYC, Intel Xeon).", "HSE06 single point, 4 runs (162 atoms): 562 to 957 s each on 16 vCPUs (AMD EPYC, Intel Xeon)."]}